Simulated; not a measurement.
{"formula": "Rb2CuHgBr5", "space_group": "Cmc2_1", "property": "orbital make-up of the electronic states", "method": {"name": "r²SCAN+rVV10, with Löwdin's projections of the states", "program": "our DFT code", "known_error": "In our tests on 61 crystals, our DFT code and VASP agreed within 0.05 eV on a centre and 1 point on a share nine times in ten, but another choice of orbitals often changes a share by 10 to 60% of itself, and typically moves a centre by 0.1 eV, or by 0.3 for an early metal's d and 0.7 for a metal's p."}, "notes": ["Our DFT code projects the states on free atoms' orbitals, made orthogonal by Löwdin's method, and our own script averages over energy, so counts and shares are approximate.", "A shell's centre is the mean energy of the middle 80% of its filled states, over all its element's atoms, and its marks are the means around their 10% and 90% points. Its count includes its share of the bonds, so a formally empty shell has one too.", "Energies are from the valence-band top, and states are counted down to −12 eV, or −17 for Rb 4p, Hg 5d and Br 4p. A shell may have gaps between its marks, so its centre is a mean and needn't be a level. Weight in a distant band can pull a mark far out, and the centre too.", "The shares of the highest filled and the lowest empty state are means over any states that are degenerate with them. Those within 0.3 eV can differ, since a flatter band nearby can outweigh that state.", "These states are calculated without spin–orbit coupling, which would split Br 4p, Hg 5d and Rb 4p.", "The remaining notes are on the crystal's structure and ground state.", "r²SCAN binds monovalent Cu in halides too weakly against divalent Cu and the metal, by 0.3 to 0.5 eV for each Cu atom in our tests against measurement. So it makes the real CuCl, CuBr and CuI unstable, and halides with less Cu too stable.", "r²SCAN+rVV10 puts Cu's and Ag's filled d levels too high, so such a compound's gap is typically 1 to 2 eV too narrow, and can close."], "caution": "Some of these results are doubtful; see the notes after them.", "values": {"filled_shells": {"Rb 4p": {"electrons_per_atom": 6.0, "centre_eV": -10.76, "lower_mark_eV": -10.9, "upper_mark_eV": -10.7}, "Cu 3d": {"electrons_per_atom": 9.9, "centre_eV": -0.72, "lower_mark_eV": -2.7, "upper_mark_eV": -0.2}, "Hg 5d": {"electrons_per_atom": 10.0, "centre_eV": -7.07, "lower_mark_eV": -7.4, "upper_mark_eV": -6.0}, "Br 4p": {"electrons_per_atom": 5.6, "centre_eV": -3.09, "lower_mark_eV": -4.8, "upper_mark_eV": -1.8}}, "shares_within_0.3_eV_of_the_valence_band_top_percent": {"Cu 3d": 75, "Br 4p": 22, "the rest": 2}, "shares_within_0.3_eV_of_the_conduction_band_bottom_percent": {"Br 4p": 34, "Cu 3d": 4, "the rest": 62}, "shares_of_the_highest_filled_state_percent": {"Cu 3d": 71, "Br 4p": 27, "the rest": 2}, "shares_of_the_lowest_empty_state_percent": {"Br 4p": 30, "Cu 3d": 5, "the rest": 65}}, "structure": {"cell": {"a": 4.33, "b": 18.998, "c": 13.745}, "sites": [["Rb", "4a", 0, 0.1183, 0], ["Rb", "4a", 0, 0.1296, 0.3747], ["Cu", "4a", 0, 0.4401, 0.2823], ["Hg", "4a", 0, 0.2047, 0.6745], ["Br", "4a", 0, 0.0601, 0.6906], ["Br", "4a", 0, 0.2966, 0.0381], ["Br", "4a", 0, 0.3089, 0.3243], ["Br", "4a", 0, 0.3453, 0.6868], ["Br", "4a", 0, 0.4955, 0.9296]], "relaxed_in": "r²SCAN+rVV10", "starting_structure": "a calculated one from the Alexandria database"}, "ground_state": {"method": "r²SCAN+rVV10", "program": "our DFT code", "energy_above_hull_meV_per_atom": 21, "magnetic_order": "none"}, "notes_on_the_results": {"notes": ["The highest energy at which Rb 4p holds most of the states is −10.59 eV, and the next band begins 3.20 eV above that.", "The rest of the states lies in shells that aren't named, such as most elements' outer s, or in no orbital, as between the atoms. At the conduction-band bottom it is so large that the named shells are a poor description. Most metals' empty p shells aren't projected on, so their neighbours' counts and shares take in part of that weight."]}, "run_times": {"this_property": ["Our DFT code, r²SCAN+rVV10 single point with density of states (18 atoms, 147 k-points, 676-point k-mesh for the density of states): 5.8 min on 16 vCPUs (Intel Xeon)."]}}